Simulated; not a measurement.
{"film": "amorphous In–Ga–Zn oxide (In:Ga:Zn = 2:3:1)", "defect": "an oxygen vacancy", "series": "Oxygen vacancies in amorphous In–Ga–Zn oxide (In:Ga:Zn = 2:3:1), from site to site", "method": "Plane-wave PAW DFT in our DFT code, at the one k-point (¼, ¼, ¼) and at the film's own fixed lattice. r²SCAN found the structures, with the middle of a smooth cutoff at 330 eV in the searches and then at 540 eV. HSE06, DD-PBE0 and HISS are single points at those structures, at 510 eV. DD-PBE0 has 1/ε∞ = 0.282 of exact exchange, by the film's calculated ε∞, and HISS is a double range-separated hybrid. An even number of electrons was relaxed without spin, and then tested for a lower magnetic state in r²SCAN, but in the hybrids only at saddles with a narrow gap. \"HSE06, relaxed\" is no single point, but has each structure converged again in HSE06. At each charge DFT relaxed starting structures about the site, and for a full shell that stayed there a learned potential proposed more. The lowest form at the site was taken, which needn't be the lowest in the cell. Where hops were searched, it then settled, step by step, into any lower minimum that it reaches with its electrons kept, either over less than 0.2 eV or, if that minimum is no hop away, by a way no higher than its lowest hop. Values are for the settled form unless they say otherwise. A vacancy lies at that O site of the perfect film which is left over when all O are matched to those by the least movement, so it can move while trapped electrons stay on some of the same metals. An ionised one often settles at another site, and its main level then includes that move. Annealing, which wasn't done, would let an ionised one find lower sites and the glass close up further about it, and so raise its levels. A formation energy has the Fermi level at the conduction edge, counts O from ½O₂ and H from ½H₂ at rest, and has Kumagai and Oba's correction for a charge's images. A level (q/q′) is the Fermi level at which those charges tie. Levels are counted from the same method's conduction edge in the perfect cell, with its atoms at rest, so a negative one is in the gap and a positive one in the band. That edge is at Γ, from a 2×2×2 mesh. Electrons that spread over more than a quarter of the atoms are the band's, and give no value. Atoms' shares and charges, lengths and harmonic wavenumbers are r²SCAN's. A free energy adds the ideal gas and three modes for each atom that comes or goes, and no other change in the film's vibrations or edges. To see whether the glass itself had relaxed, each full shell's form was undone, with any missing O put back in the best of up to 25 holes. A form one hop away wasn't, and may include such a gain. It's the end of one of the lowest few hops, and others may end lower. In, Ga and Zn count as bonded to O within 2.65, 2.35 and 2.5 Å, and to H within 2.45, 2.2 and 2.25. A bond to O is broken or made if it passes that by 0.15 Å on both sides. Coordinates are in Å from the O, the vacant site, the H or the middle of two H.", "film's_making": "The film is modelled by 8 cubic, periodic and stoichiometric cells of 174 atoms, with no surface and no hydrogen of their own. A learned potential cooled each from a melt, at 10 K/ps from 1,900 to 700 K, at no pressure. r²SCAN relaxed the cells to zero pressure, though a cube keeps a shear stress of about 1 GPa, and aged them: it put a vacancy (neutral, and +2) or a proton at each O, or a hydride beside each metal atom, relaxed, undid that and relaxed again, and kept any form that was over 0.04 eV lower with no O–O or metal–metal bond. A wider search can still find lower ones. A sputtered or ALD film isn't made so, and its structure may differ.", "known_errors": "At 34 sites r²SCAN's search was repeated with twice the effort and another seed. Of their 60 forms, 49 kept their energy within 0.05 eV. Seven came out lower, by up to 0.4 eV (about 30% of r²SCAN's gap), and four higher, by up to 0.75. Forms in five compositions were relaxed again in cells eight times as large, in r²SCAN at the lower cutoff and with no new search. Some bare vacancies then gave their electrons to the band, and fell by 0.4 to 1.5 eV (30% of r²SCAN's gap or more), so the small cell can hold forms that a film wouldn't. They were all three neutral ones whose filled level lay within 0.3 eV of the conduction edge, three of 13 from there to 0.7, and seven of nine at +1 within 0.6, but none of 13 deeper forms. With electrons kept at the defect, 39 levels moved by 0.05 eV (root mean square; 4% of that gap), and 81 formation energies by 0.06, but 20 others, in which more than five atoms move over 0.5 Å, by 0.18 (15%). At the same structures, 16 r²SCAN levels differed in VASP by 0.04 eV, and 40 formation energies by 0.07 (root mean squares; 3 and 5% of the gap). From each method's conduction edge, 29 levels lay on average 0.57 eV higher in r²SCAN than in the RPA with G₀W₀'s edge, and 0.40 higher in HSE06 (19 and 14% of G₀W₀'s gap). DD-PBE0's and HISS's differed from the RPA's by 2 and 5% of it (root mean squares), though their gaps are 17% wider. Where the ionised vacancy barely stays at its site, how far it settles depends on the search. ", "lab_check": "We found no measured thermodynamic level or formation energy of this defect in an amorphous film, so those and their trends with composition are unchecked. In crystalline ZnO, each method makes the vacancy deep, with no stable +1 charge, as is observed. Its filled level's depth there was 32% (1.0 eV) less than its absorption peak's energy in HSE06, which misses our bar of 0.8 eV, and 9 to 11% less in DD-PBE0 and HISS. With no bar set, 53 neutral vacancies' filled levels in amorphous InGaZnO₄ were compared with the mean optical depths of states in two sorts of transistor, which were put down to vacancies only by comparison with DFT. On average HSE06's were 17 and 31% too shallow, DD-PBE0's 36 and 13% too deep, and HISS's within 15%. HSE06's gap of amorphous InGaZnO₄ is 21% under measured ones, and DD-PBE0's and HISS's are 8 to 9% over.", "cell": {"atoms": "In24 Ga36 Zn12 O102", "side_Å": 12.92, "film's_density_g/cm³": 5.81}, "site": "cell 8, site 164 (In2Ga), an O that was chosen at random, apart from its cell's others", "that_O_in_the_perfect_film": {"its_metals_(and_how_many_O_each_has)": "Ga at 1.81 Å (4 O), In at 2.18 Å (6 O), In at 2.24 Å (6 O)", "Bader_charge_e": -1.31, "electron's_potential_energy_over_the_mean_at_O_eV": 0.69, "atoms_within_3.5_Å_xyz": "O 0.00 0.00 0.00; Ga -1.07 1.44 0.27; In 0.72 -1.09 1.74; In 0.63 -1.25 -1.75; O 1.93 -1.69 -0.05; O -2.64 0.50 0.19; O -0.20 2.62 -0.96; O 2.53 1.39 -0.10; Zn -2.53 -1.33 -0.47; O -0.90 -2.40 1.44; Ga 1.49 2.05 -1.50; O -1.14 -2.47 -1.46; O 1.60 0.63 -2.61; O 0.43 0.60 3.06; Ga 3.29 -0.37 0.12; O -1.24 2.83 1.48; O 2.75 -0.27 2.03"}, "cell's_gap_eV": {"r²SCAN": 1.4, "HSE06": 2.5, "DD-PBE0": 3.52, "HISS": 3.47, "HSE06, relaxed": 2.58}, "calculated_static_permittivity_in_the_correction": 12.9, "charges": [{"charge": "+2", "starting_structures": "28", "has_settled_at_another_O_site": {"its_metals_(and_how_many_O_each_has)": "Ga at 1.85 Å (4 O), Ga at 2.00 Å (5 O), In at 2.10 Å (6 O)", "Bader_charge_e": -1.31, "electron's_potential_energy_over_the_mean_at_O_eV": 0.02}, "from_the_chosen_site_Å": 3.42, "film's_change": {"furthest_move": "O by 1.79 Å", "move_over_0.5_Å": "3 O and 1 Ga", "bonds_broken": "1 In–O, 2 Ga–O and 1 Zn–O", "bonds_made": "2 In–O, 2 Ga–O and 1 Zn–O"}, "atoms_within_3.5_Å_xyz": "O 0.41 0.31 -1.35; In 1.53 1.15 0.33; O -0.12 1.77 1.54; O -2.03 -0.69 1.02; Ga -1.80 1.12 1.33; Ga -0.37 -1.13 -2.28; O -1.22 -2.32 -1.18; Ga 0.12 1.91 -2.25; O 1.64 -2.14 1.52; O 0.93 2.86 -0.89; Ga -2.75 -1.69 -0.43; O 2.69 0.44 2.01", "formation_energy_eV": {"r²SCAN": 2.36, "HSE06": 2.59, "DD-PBE0": 3.5, "HISS": 3.73, "HSE06, relaxed": 2.67}, "of_which_the_images'_correction_in_r²SCAN_eV": 0.38, "formation_energy_at_the_chosen_site,_before_it_settles_eV": {"r²SCAN": 2.83, "HSE06": 3.07, "DD-PBE0": 3.99, "HISS": 4.23, "HSE06, relaxed": 3.15}}, {"charge": "+1", "starting_structures": "3, of which 1 gave electrons to the conduction band", "trapped_electrons": {"of_the_highest_filled_level": "Ga with 3 O has 32% (and gains 0.47 e), In with 5 O has 5% (and gains 0.09 e)", "closest_of_those_metals": "Ga–In at 3.40 Å, against 3.42 in the perfect film"}, "film's_change": {"furthest_move": "O by 0.39 Å"}, "trapped_electrons'_Kohn–Sham_level_eV": {"r²SCAN": -0.5, "HSE06": -0.94, "DD-PBE0": -1.81, "HISS": -1.42, "HSE06, relaxed": -1.12}, "formation_energy_eV": {"r²SCAN": 3.48, "HSE06": 3.5, "DD-PBE0": 4.0, "HISS": 4.26, "HSE06, relaxed": 3.54}, "of_which_the_images'_correction_in_r²SCAN_eV": 0.12}, {"charge": "0", "starting_structures": "38, of which 8 gave electrons to the conduction band", "trapped_electrons": {"of_the_highest_filled_level": "Ga with 3 O has 27% (and gains 0.76 e), In with 5 O has 13% (and gains 0.36 e)", "closest_of_those_metals": "Ga–In at 2.72 Å, against 3.42 in the perfect film"}, "film's_change": {"furthest_move": "O by 1.41 Å", "move_over_0.5_Å": "2 O, 1 Ga and 1 In", "bonds_broken": "1 In–O and 2 Ga–O", "bonds_made": "1 In–O and 2 Zn–O"}, "atoms_within_3.5_Å_xyz": "Ga -0.58 0.99 0.89; O 1.73 -1.58 -0.07; O -2.31 0.42 0.43; In 0.69 -1.13 2.02; O -0.13 2.42 -0.55; In 0.71 -1.40 -1.93; Zn -2.51 -1.31 -0.45; Ga 1.50 2.03 -1.45; O 2.57 1.38 -0.08; O -0.91 -2.45 1.41; O -1.12 -2.43 -1.47; O 1.53 0.63 -2.60; O -0.45 2.10 2.39; Ga 3.26 -0.40 0.13; O 2.75 -0.32 2.00", "trapped_electrons'_Kohn–Sham_level_eV": {"r²SCAN": -0.51, "HSE06": -1.05, "DD-PBE0": -1.93, "HISS": -1.54, "HSE06, relaxed": -1.13}, "formation_energy_eV": {"r²SCAN": 3.4, "HSE06": 3.29, "DD-PBE0": 3.39, "HISS": 3.86, "HSE06, relaxed": 3.22}, "a_lower_form_one_hop_away": {"hop": "the vacancy moves", "barrier_in_r²SCAN_eV": 0.26, "formation_energy_eV": {"r²SCAN": 3.04, "HSE06": 2.77, "DD-PBE0": 2.82, "HISS": 3.12, "HSE06, relaxed": 2.78}}}], "level_(+2/0)_from_the_conduction_edge_eV": {"r²SCAN": 0.52, "HSE06": 0.35, "DD-PBE0": -0.06, "HISS": 0.07, "HSE06, relaxed": 0.27}, "that_level_with_the_lower_forms_one_hop_away_eV": {"r²SCAN": 0.34, "HSE06": 0.09, "DD-PBE0": -0.34, "HISS": -0.3, "HSE06, relaxed": 0.06}, "stable_charge_at_the_conduction_edge,_before_any_hop": {"r²SCAN": "+2", "HSE06": "+2", "DD-PBE0": "0", "HISS": "+2", "HSE06, relaxed": "+2"}, "those_methods_agree_on_it": false, "levels_with_every_charge_at_the_chosen_site_eV": {"(+2/0)": {"r²SCAN": 0.28, "HSE06": 0.11, "DD-PBE0": -0.3, "HISS": -0.19, "HSE06, relaxed": 0.03}, "(+2/+1)": {"r²SCAN": 0.65, "HSE06": 0.43, "DD-PBE0": 0.01, "HISS": 0.03, "HSE06, relaxed": 0.39}, "(+1/0)": {"r²SCAN": -0.08, "HSE06": -0.21, "DD-PBE0": -0.61, "HISS": -0.4, "HSE06, relaxed": -0.32}}, "correlation_energy_U_there,_the_second_electron's_level_less_the_first's_eV": {"r²SCAN": -0.73, "HSE06": -0.64, "DD-PBE0": -0.62, "HISS": -0.43, "HSE06, relaxed": -0.72}, "notes": ["At charge +1, in r²SCAN, the highest filled level lies over the conduction edge or within 0.6 eV of it, so in a larger cell the band may take its electrons.", "In HISS, the other charge is the stable one after that hop."], "note_on_the_runs": "A run of rough relaxations has up to four, with the time of all and the steps of the longest.", "run_times": ["rough r²SCAN relaxations of a search, in our DFT code, 37 runs (173 to 174 atoms): 93 to 3,994 s each on 4 vCPUs (AMD EPYC, Intel Xeon).", "relaxations with a learned potential, and not DFT, 2 runs (173 atoms): 6 s each on one shared H100.", "r²SCAN relaxation and single point, in our DFT code, 5 runs (173 to 174 atoms): 216 to 622 s each on 8 vCPUs (AMD EPYC, Intel Xeon).", "single points in HSE06, DD-PBE0, HISS, with the search for lower states, in our DFT code, 4 runs (173 to 174 atoms): 42 to 62 s each on one H100.", "HSE06 relaxation and single point, in our DFT code, 4 runs (173 to 174 atoms): 23 to 24 s each on one H100.", "single points in HSE06, DD-PBE0, HISS, with the search for lower states, in our DFT code (173 atoms): 7,014 s on 16 vCPUs (Intel Xeon).", "HSE06 relaxation and single point, in our DFT code (173 atoms): 3,349 s on 16 vCPUs (Intel Xeon).", "the molecule O₂ in each method, in our DFT code (2 atoms): 42 s on one H200.", "r²SCAN force constants by finite differences, in our DFT code (174 atoms): 279 s on 8 vCPUs (AMD EPYC).", "single points in r²SCAN, HSE06, DD-PBE0, HISS, with the search for lower states, in our DFT code (174 atoms): 132 s on one H100.", "single points in HSE06, with the search for lower states, in our DFT code (174 atoms): 39 s on one H100."]}